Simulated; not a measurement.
{"material": "amorphous Si₆₈Al₂₁Ta₁₁ oxide", "family": "silicate, aluminate and oxynitride glasses", "design": {"Al": 21, "Mg": 0, "Sr": 0, "La": 0, "Y": 0, "Sc": 0, "Ta": 11, "Ti": 0, "nitrogen": 0}, "nominal_atomic_percent": {"Si": 23.05, "Al": 7.12, "Ta": 3.73, "O": 66.1}, "method": "A learned potential (a NEP fitted to r²SCAN) cooled 16 melts of about 400 atoms from 3869 K at 7 K/ps in LAMMPS. Anions were kept from pairing in the melts, and any percentage of N in the name is of the anions. The densities and neighbours are the potential's, at 300 K, over the 16 that stayed amorphous. The mean coordination counts the anions around a cation, which lie within 2.4 Å of Al, 2.1 Å of Si and 2.6 Å of Ta. The neighbours are counted in the same way. The rest are means over small cells, which the potential quenched faster. r²SCAN in the DFT code relaxed the atoms without spin, in a cell whose volume the potential had set, and HSE06 was run on the result. A gap lies between a cell's highest filled and lowest empty levels at Γ, so tail and defect states count. The formation energy is from the elements' crystals and O₂ and N₂ molecules, with no correction. The quench is many orders of magnitude faster than any real melt's, and the glass has no hydrogen or pores, so a deposited film may be denser or lighter. This composition may crystallise or unmix when it is really melted.", "check_against_measurements": {"summary": "This method's density was compared with 56 measurements on bulk silicate, aluminate and oxynitride glasses, of which 23 were new after the potential's last refit. It was 4% low on average and 11% low at worst, in the only glass with Ta, and a change between two glasses was off by 3.7% (root mean square). Only one glass had Ti, and every one with nitrogen also had Mg, Sr, Sc, Y or La. The number density is the same quantity over the known mean mass, so it has the same errors. No deposited film was compared, and nor was any gap, formation energy or coordination number.", "properties": {"density": {"bar": "met", "least_change_taken_as_resolved": "8%"}, "number density": {"bar": "met", "least_change_taken_as_resolved": "8%"}}}, "density_g_per_cm3": {"mean": 2.816, "standard_error": 0.019}, "atoms_per_nm3": {"mean": 65.931, "standard_error": 0.449}, "mean_coordination": {"mean": 4.122, "standard_error": 0.007}, "formation_energy_ev_per_atom": {"mean": -2.937, "standard_error": 0.009}, "r2scan_gap_ev": {"mean": 3.952, "standard_error": 0.215}, "hse06_gap_ev": {"mean": 5.151, "standard_error": 0.216}, "each_glass_density_g_per_cm3": [2.747, 2.706, 2.811, 2.76, 2.988, 2.71, 2.868, 2.813, 2.771, 2.844, 2.9, 2.806, 2.759, 2.888, 2.818, 2.865], "neighbours": {"Al": {"O": {"number": 4.127, "distance_angstrom": 1.79}}, "Si": {"O": {"number": 4.0, "distance_angstrom": 1.626}}, "Ta": {"O": {"number": 4.87, "distance_angstrom": 1.945}}}, "small_cells": {"asked": 6, "relaxed": 6, "with_hse06": 6, "whose_relaxation_ended_early": 0, "with_crystalline_order": 0}, "run_times": ["a learned potential's quench at 7 K/ps in LAMMPS, 4 melts to a run, 4 runs (399 to 401 atoms): 3,723 to 4,198 s each on 4 vCPUs (AMD EPYC).", "a learned potential's quench of 6 small cells in LAMMPS (77 atoms): 210 s on 4 vCPUs (AMD EPYC).", "r²SCAN relaxation, 6 runs (77 to 82 atoms): 37 to 86 s each on 16 vCPUs (Intel Xeon).", "r²SCAN single point, 6 runs (77 to 82 atoms): 9 to 14 s each on 16 vCPUs (Intel Xeon).", "HSE06 single point, 6 runs (77 to 82 atoms): 19 to 42 s each on 16 vCPUs (AMD EPYC, Intel Xeon)."]}